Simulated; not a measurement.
{"material": "amorphous SiO₂/largely crystalline HfO₂ with an oxide layer of 75% V and 25% Mg", "family": "dipole layers between amorphous silica and largely crystalline hafnia", "design": {"dopant": "Mg", "codopant": "V", "share": 75}, "added_cations_1e14_per_cm2": {"Mg": 1.81, "V": 5.44}, "method": "Learned potentials made this structure. NEP89 quenched the two films, and PET-MAD relaxed them, and then, with every mass set to 25 u, melted the middle of the stack at 5000 K, held it at 3200 K for 4.5 ps, cooled it to 1400 K in 9 ps and then to 100 K, and relaxed it. r²SCAN at 500 eV (PAW, Γ point, dipole correction) then relaxed it for up to 12 steps, towards 0.12 eV/Å. Atoms tagged 0 stayed where the potentials put them, and those tagged 2 moved as one body. The undoped stacks' and crystalline oxides' values were calculated beforehand in the DFT code, with the same PAW files. A threshold shift is the vacuum step of a blank, which is the same stack with a layer of HfO₂, less this stack's.", "check_against_measurements": "This method missed its check: for six elements, differences between mean shifts were 0.32 V off, where 0.25 was allowed and predicting no change gives 0.44. That supports a large change's direction, and not its size. The other quantities are unchecked. No measured shift was compared for V.", "limits": "There is no silicon channel, gate metal or fixed charge, and the layer was put at the interface by hand. The potentials have no explicit long-range electrostatics. PET-MAD's energies favour large dipoles more than r²SCAN's do, so it probably exaggerates differences between layers. The slab's free faces can set its gap. The melt's height is fixed by an assumed volume for each oxide, which the added thickness mostly repeats.", "note": "This is one small glass. Its step scatters from glass to glass by 0.6 to 1.2 V, depending on the layer, so only the mean of many is a prediction. A state's shares are as the DFT code divides it among the atoms, and another division would give other shares.", "zero_of_the_shifts": "The blank only adds HfO₂ to HfO₂, which should shift nothing, yet its vacuum step lies 0.26 ± 0.05 V from that of the stack with no layer, for an unknown cause. So the zero of these shifts is unsure by about that much, and those from the blank were mostly more negative than the measured ones. This layer's mean shift is negative from the blank and positive from the stack with no layer, so the calculation doesn't show which way it moves a threshold.", "threshold_shift_of_all_cells_V": {"mean": -0.154, "standard_error": 0.07, "cells": 122, "mean_from_the_stack_with_no_layer": 0.121}, "r2SCAN": {"vacuum_step_hafnia_less_silica_eV": -0.142, "slab_gap_eV": 1.29, "highest_filled_state_shares": {"O": 0.95, "Si": 0.0, "Hf": 0.05, "V": 0.0, "Mg": 0.0}, "lowest_empty_state_shares": {"O": 0.29, "Si": 0.02, "Hf": 0.0, "V": 0.69, "Mg": 0.0}, "threshold_shift_V": -0.864, "largest_force_left_eV_per_angstrom": 0.076, "dopants": {"Mg": {"effective_coordination_number": 4.02, "oxygen_bond_angstrom": 2.004, "share_of_its_oxygens_on_Si": 0.33, "share_of_its_oxygens_on_Hf": 0.11}, "V": {"effective_coordination_number": 3.88, "oxygen_bond_angstrom": 1.707, "share_of_its_oxygens_on_Si": 0.17, "share_of_its_oxygens_on_Hf": 0.54}}, "Si_O_Si_bridges": 44, "oxygens_on_one_Si": 8, "O_O_bonds": 0}, "structure_from_the_learned_potentials": {"cell_angstrom": [10.5, 10.5, 30.0], "elements": "O Si O Si O O O O O O Si O Si O O O O Si O Si O O O Si O O Si O O O O Si Si Si O O Si O Si O O O O O O O Si Si Si O Si O Si Si O Si O O O O Si O Si Si O O O O O O Si O O Hf O O Hf Hf Hf Hf O Hf O O Hf O Hf Hf Hf Hf O Hf O O O Hf O O Hf Hf O O O O O O O O O O O Hf Hf O O O O O Hf O Hf Hf O Hf Hf O O O Hf O O O O O O O Hf O O O O O O O V Mg V O O O O O V O V O Mg O V O O O O O V O O O O", "tags": "0111001110100100101001000110011000001110001100011101000001111011111110112112122221121222211112211221122221221212112122212112111222211211111212111111111111111111111111111", "positions_angstrom": [[3.092, 1.121, 7.822], [9.704, 8.677, 11.833], [5.46, 5.932, 9.829], [5.912, 9.145, 11.032], [2.183, 6.984, 6.031], [3.866, 6.94, 8.071], [1.798, 2.19, 9.861], [9.953, 8.165, 10.279], [2.859, 0.743, 11.795], [9.058, 6.115, 8.74], [2.956, 9.878, 10.908], [5.565, 9.463, 7.664], [1.804, 0.98, 8.787], [10.303, 5.734, 10.851], [3.583, 2.873, 6.008], [0.832, 9.074, 6.669], [9.467, 1.348, 10.15], [8.568, 6.41, 7.23], [1.997, 10.086, 9.627], [7.041, 9.083, 8.225], [3.903, 4.361, 8.305], [2.309, 5.78, 12.854], [1.005, 6.893, 8.342], [4.42, 4.039, 6.791], [9.868, 6.897, 6.34], [5.749, 7.722, 11.788], [6.854, 1.447, 11.895], [9.535, 0.22, 5.661], [8.294, 2.97, 8.29], [0.561, 2.103, 12.168], [4.46, 9.565, 10.444], [8.001, 0.454, 6.194], [0.483, 0.132, 6.396], [3.167, 1.306, 6.217], [6.786, 10.088, 5.456], [8.024, 4.979, 6.607], [3.312, 4.953, 11.868], [8.313, 8.754, 12.548], [9.005, 5.032, 11.618], [7.524, 7.674, 7.472], [7.779, 2.079, 6.015], [0.487, 0.898, 7.843], [6.981, 8.986, 9.824], [9.43, 4.72, 13.14], [7.997, 10.326, 7.723], [5.934, 3.531, 6.997], [3.774, 6.914, 6.427], [8.362, 2.492, 9.804], [2.041, 2.127, 11.476], [2.518, 8.522, 11.748], [7.532, 3.424, 6.939], [4.871, 5.269, 12.22], [3.947, 5.738, 9.178], [5.308, 9.598, 6.067], [4.627, 8.132, 5.715], [0.841, 7.464, 6.818], [4.285, 0.281, 5.649], [6.935, 1.893, 10.34], [6.306, 10.402, 12.0], [0.16, 7.664, 12.775], [9.851, 1.114, 11.718], [4.343, 5.45, 5.963], [10.305, 6.744, 9.547], [5.974, 6.157, 11.364], [8.746, 3.678, 10.808], [0.349, 3.27, 15.055], [2.906, 3.405, 11.931], [2.928, 5.614, 10.411], [8.407, 1.253, 12.537], [1.712, 0.873, 5.584], [9.893, 4.555, 14.694], [7.545, 5.799, 11.584], [3.839, 3.17, 22.537], [4.73, 6.938, 20.557], [9.427, 8.217, 16.548], [9.04, 8.416, 24.492], [1.537, 1.104, 19.207], [10.337, 3.165, 24.12], [2.425, 8.418, 23.019], [5.089, 3.166, 24.122], [6.56, 10.166, 22.73], [4.053, 3.328, 20.423], [5.007, 1.398, 19.906], [9.089, 6.665, 22.534], [9.113, 10.261, 20.342], [9.04, 1.418, 24.492], [10.336, 6.665, 24.12], [10.338, 10.165, 24.121], [7.674, 1.416, 23.016], [10.268, 6.495, 17.252], [2.781, 8.33, 20.938], [10.054, 2.892, 16.925], [6.188, 3.047, 15.715], [9.089, 10.164, 22.534], [3.791, 8.418, 24.495], [5.554, 7.441, 17.543], [2.839, 9.988, 18.876], [3.79, 4.922, 24.496], [2.424, 4.919, 23.02], [1.684, 8.223, 19.245], [6.471, 6.922, 19.313], [0.981, 4.916, 24.542], [3.79, 1.419, 24.494], [9.04, 4.917, 24.493], [1.312, 6.668, 22.731], [5.047, 4.942, 20.623], [9.09, 3.166, 22.534], [6.233, 8.415, 24.54], [1.509, 8.013, 17.159], [6.562, 3.165, 22.731], [5.68, 3.468, 18.425], [5.088, 10.165, 24.121], [7.048, 4.295, 17.087], [0.555, 9.831, 19.884], [6.232, 1.415, 24.543], [10.315, 1.746, 20.0], [1.311, 3.166, 22.733], [1.311, 10.168, 22.732], [7.675, 4.916, 23.016], [7.897, 1.387, 20.872], [2.424, 1.417, 23.02], [8.406, 6.652, 19.945], [7.899, 4.889, 20.844], [7.674, 8.416, 23.017], [4.081, 10.141, 20.503], [1.774, 6.118, 18.888], [2.442, 3.151, 19.051], [3.839, 10.167, 22.536], [5.088, 6.665, 24.12], [6.56, 6.665, 22.729], [3.84, 6.669, 22.536], [8.475, 5.863, 17.959], [8.607, 0.05, 15.521], [0.982, 8.416, 24.544], [2.488, 4.71, 20.922], [10.402, 4.552, 20.234], [8.828, 3.113, 20.306], [3.929, 7.385, 18.796], [10.197, 7.403, 19.192], [0.982, 1.415, 24.544], [5.428, 8.796, 20.784], [6.232, 4.915, 24.542], [8.198, 8.5, 20.824], [2.681, 1.345, 20.923], [5.34, 1.748, 18.128], [2.497, 1.708, 15.946], [1.83, 7.447, 12.914], [8.487, 3.115, 18.268], [10.447, 10.131, 11.903], [4.183, 8.518, 16.342], [2.346, 7.9, 14.424], [6.023, 2.468, 12.788], [2.583, 8.751, 15.984], [8.758, 10.206, 18.387], [8.387, 9.524, 16.837], [8.654, 4.105, 15.728], [7.635, 10.066, 13.86], [5.983, 0.492, 14.599], [5.46, 2.061, 14.496], [6.514, 0.835, 17.545], [0.448, 4.436, 17.667], [6.86, 8.736, 16.814], [2.231, 10.291, 15.62], [3.892, 1.55, 17.312], [1.41, 4.599, 19.485], [10.466, 5.937, 15.295], [5.894, 5.807, 16.617], [0.97, 1.559, 17.298], [3.799, 2.2, 14.571]]}, "structure_after_r2SCAN": {"cell_angstrom": [10.5, 10.5, 30.0], "elements": "O Si O Si O O O O O O Si O Si O O O O Si O Si O O O Si O O Si O O O O Si Si Si O O Si O Si O O O O O O O Si Si Si O Si O Si Si O Si O O O O Si O Si Si O O O O O O Si O O Hf O O Hf Hf Hf Hf O Hf O O Hf O Hf Hf Hf Hf O Hf O O O Hf O O Hf Hf O O O O O O O O O O O Hf Hf O O O O O Hf O Hf Hf O Hf Hf O O O Hf O O O O O O O Hf O O O O O O O V Mg V O O O O O V O V O Mg O V O O O O O V O O O O", "tags": "0111001110100100101001000110011000001110001100011101000001111011111110112112122221121222211112211221122221221212112122212112111222211211111212111111111111111111111111111", "positions_angstrom": [[3.092, 1.121, 7.822], [9.719, 8.692, 11.83], [5.46, 5.936, 9.831], [5.933, 9.155, 11.045], [2.183, 6.984, 6.031], [3.866, 6.94, 8.071], [1.814, 2.185, 9.859], [9.952, 8.159, 10.279], [2.866, 0.721, 11.786], [9.058, 6.115, 8.74], [2.963, 9.859, 10.896], [5.565, 9.463, 7.664], [1.804, 0.98, 8.787], [10.321, 5.728, 10.835], [3.583, 2.873, 6.008], [0.832, 9.074, 6.669], [9.524, 1.367, 10.131], [8.568, 6.41, 7.23], [2.015, 10.078, 9.606], [7.041, 9.083, 8.225], [3.903, 4.361, 8.305], [2.302, 5.769, 12.841], [1.005, 6.893, 8.342], [4.42, 4.039, 6.791], [9.868, 6.897, 6.34], [5.786, 7.725, 11.788], [6.898, 1.453, 11.877], [9.535, 0.22, 5.661], [8.294, 2.97, 8.29], [0.593, 2.104, 12.166], [4.471, 9.542, 10.452], [8.001, 0.454, 6.194], [0.483, 0.132, 6.396], [3.167, 1.306, 6.217], [6.786, 10.088, 5.456], [8.024, 4.979, 6.607], [3.322, 4.951, 11.864], [8.323, 8.798, 12.531], [9.031, 5.034, 11.622], [7.524, 7.674, 7.472], [7.779, 2.079, 6.015], [0.487, 0.898, 7.843], [6.989, 8.996, 9.821], [9.513, 4.756, 13.127], [7.997, 10.326, 7.723], [5.934, 3.531, 6.997], [3.774, 6.914, 6.427], [8.397, 2.492, 9.804], [2.067, 2.118, 11.473], [2.491, 8.49, 11.704], [7.532, 3.424, 6.939], [4.873, 5.286, 12.219], [3.947, 5.738, 9.178], [5.308, 9.598, 6.067], [4.627, 8.132, 5.715], [0.841, 7.464, 6.818], [4.285, 0.281, 5.649], [6.982, 1.859, 10.308], [6.299, 10.432, 11.995], [0.17, 7.694, 12.791], [9.892, 1.114, 11.702], [4.343, 5.45, 5.963], [10.307, 6.743, 9.547], [5.991, 6.158, 11.367], [8.765, 3.679, 10.811], [0.507, 3.27, 14.971], [2.943, 3.395, 11.907], [2.929, 5.607, 10.405], [8.449, 1.24, 12.502], [1.712, 0.873, 5.584], [10.094, 4.59, 14.649], [7.561, 5.79, 11.582], [4.196, 3.373, 22.377], [5.037, 7.099, 20.415], [9.7, 8.227, 16.477], [9.397, 8.619, 24.332], [1.868, 1.242, 19.064], [10.694, 3.368, 23.96], [2.782, 8.621, 22.859], [5.446, 3.369, 23.961], [6.917, 10.369, 22.569], [4.425, 3.548, 20.246], [5.332, 1.582, 19.732], [9.446, 6.868, 22.374], [9.438, 10.45, 20.185], [9.396, 1.621, 24.331], [10.693, 6.868, 23.959], [10.695, 10.368, 23.96], [8.031, 1.619, 22.856], [10.61, 6.505, 17.197], [3.11, 8.504, 20.781], [10.234, 2.871, 16.857], [6.381, 3.253, 15.646], [9.446, 10.367, 22.374], [4.148, 8.622, 24.335], [5.822, 7.623, 17.408], [3.169, 10.132, 18.733], [4.147, 5.125, 24.336], [2.781, 5.122, 22.86], [1.999, 8.366, 19.1], [6.776, 7.088, 19.144], [1.338, 5.119, 24.382], [4.147, 1.622, 24.334], [9.397, 5.12, 24.332], [1.668, 6.871, 22.571], [5.455, 5.116, 20.562], [9.447, 3.369, 22.373], [6.59, 8.618, 24.38], [1.763, 8.352, 17.019], [6.919, 3.368, 22.571], [5.822, 3.696, 18.313], [5.445, 10.368, 23.961], [7.315, 4.486, 17.041], [0.88, 9.993, 19.747], [6.589, 1.618, 24.382], [10.615, 1.913, 19.77], [1.668, 3.369, 22.572], [1.668, 10.371, 22.572], [8.032, 5.119, 22.856], [8.237, 1.576, 20.728], [2.78, 1.62, 22.86], [8.712, 6.859, 19.825], [8.27, 5.081, 20.697], [8.031, 8.619, 22.856], [4.409, 10.328, 20.35], [1.965, 6.249, 18.458], [2.759, 3.312, 18.876], [4.196, 10.37, 22.376], [5.444, 6.868, 23.96], [6.917, 6.868, 22.569], [4.197, 6.872, 22.376], [8.81, 5.953, 17.89], [8.953, 0.08, 15.362], [1.339, 8.619, 24.384], [2.886, 5.018, 20.663], [10.812, 4.677, 20.114], [9.172, 3.295, 20.184], [4.184, 7.451, 18.653], [10.512, 7.55, 19.102], [1.339, 1.618, 24.384], [5.74, 8.97, 20.564], [6.589, 5.118, 24.382], [8.502, 8.711, 20.671], [3.011, 1.543, 20.757], [5.606, 1.948, 17.954], [2.716, 1.859, 15.826], [1.841, 7.442, 12.915], [8.681, 3.253, 18.195], [10.488, 10.131, 11.87], [4.442, 8.657, 16.174], [2.47, 7.933, 14.357], [6.162, 2.587, 12.717], [2.844, 8.946, 15.817], [9.095, 10.358, 18.212], [8.73, 9.585, 16.706], [8.867, 4.182, 15.691], [7.73, 10.121, 13.893], [6.155, 0.679, 14.565], [5.642, 2.257, 14.45], [6.847, 1.117, 17.392], [0.659, 4.406, 17.565], [7.137, 8.935, 16.675], [2.55, 10.467, 15.319], [4.17, 1.635, 17.146], [1.76, 4.754, 19.281], [10.749, 5.95, 15.218], [6.236, 6.023, 16.47], [1.25, 1.624, 17.164], [3.988, 2.448, 14.477]]}, "run_times": ["melt and quench of 2 cells with the learned potential PET-MAD, 64 runs (169 atoms): 4,422 to 5,879 s each on 4 vCPUs (AMD EPYC).", "r²SCAN relaxation, 128 runs (169 atoms): 109 to 1,428 s each on 16 vCPUs (AMD EPYC, Intel Xeon).", "HSE06 single point, 4 runs (169 atoms): 686 to 1,022 s each on 16 vCPUs (AMD EPYC)."]}